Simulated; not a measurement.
{"formula": "CaZnF4", "space_group": "I4_1/amd", "property": "electronic permittivity and Born charges", "method": {"name": "HSE06 perturbation theory, with the ions held, on the structure from r²SCAN", "program": "dft", "known_error": "In our tests of HSE06 on 19 crystals without moments, the electronic permittivity was typically 2% from the measured one, and at worst 35% too low."}, "notes": ["The indices and the reflectance, at normal incidence, hold well below the gap and above the vibrations, and the polarisability is by Clausius and Mossotti's relation. A single permittivity is a mean over directions, and the single index and the reflectance follow from the mean electronic permittivity. The principal indices are listed lowest first, and the birefringence is their spread.", "Tensors have x along a and y in the plane of a and b, and a Born tensor is that of the atom at its site's listed position, with a row for each direction of the field.", "The structure's stability wasn't tested in HSE06.", "The remaining notes are on the crystal's structure and ground state.", "The gap of a halide in r²SCAN is typically 25 to 35% too narrow, by our tests."], "structure": {"origin_choice": 2, "cell": {"a": 7.161, "c": 6.854}, "sites": [["Ca", "4a", 0, 0.75, 0.125], ["Zn", "4b", 0, 0.25, 0.375], ["F", "16h", 0, 0.0639, 0.1788]], "relaxed_in": "r²SCAN", "starting_structure": "a calculated one from the Alexandria database"}, "values": {"electronic_permittivity": 2.02, "refractive_index": 1.42, "principal_refractive_indices": [1.409, 1.409, 1.444], "birefringence": 0.035, "reflectance_below_the_gap": 0.03, "electronic_polarisability_Å3_per_formula_unit": 5.32, "electronic_permittivity_tensor": [[1.99, 0, 0], [0, 1.99, 0], [0, 0, 2.08]], "born_charges_e": [{"site": "Ca", "mean": 2.37, "tensor": [[2.39, 0, 0], [0, 2.39, 0], [0, 0, 2.34]]}, {"site": "Zn", "mean": 1.98, "tensor": [[1.83, 0, 0], [0, 1.83, 0], [0, 0, 2.3]]}, {"site": "F", "mean": -1.09, "tensor": [[-0.7, 0, 0], [0, -1.41, -0.23], [0, -0.18, -1.16]]}]}, "measured": ["Measured on CaZnF4 (I41/a): refractive index 1.465 (at 589 nm, in the basal plane).", "Measured on CaZnF4 (I41/a): refractive index 1.465 (at 589 nm, middle principal value).", "Measured on CaZnF4 (I41/a): refractive index 1.455 (at 589 nm, least principal value)."], "ground_state": {"method": "r²SCAN", "program": "dft", "energy_above_hull_meV_per_atom": 79, "magnetic_order": "none"}, "notes_on_the_results": {"notes": ["The remaining notes are on the crystal's structure and ground state.", "Another structure of this formula, a measured one (COD 1529060) in space group I4_1/a, lies 66 meV per atom below the crystal."]}, "run_times": {"this_property": ["HSE06 single point (12 atoms, 3×3×3 k-mesh): 9 s on 16 vCPUs (Intel Xeon).", "HSE06 DFPT permittivity and Born charges with their ground state (12 atoms, 3×3×3 k-mesh, further k-points of its own for the field's response): 36 s on 16 vCPUs (Intel Xeon).", "Together these used 12 vCPU-minutes."]}}